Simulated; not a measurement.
{"material": "amorphous In₆₅Ga₂₀Al₁₅ oxide", "family": "amorphous oxide semiconductors", "design": {"base": "In", "second": "Al", "second_percent": 15, "third": "Ga", "third_percent": 20, "fourth": null, "fourth_percent": 0}, "nominal_atomic_percent": {"Al": 6.0, "Ga": 8.0, "In": 26.0, "O": 60.0}, "method": "One cell of this glass, which learned potentials quenched from the melt and DFT then relaxed. One cell's values scatter about the glass's. Springs kept the hot anions from pairing. So fast a quench leaves more disorder than a real glass has, and the composition may really crystallise or unmix. VASP then calculated the cells in r²SCAN+rVV10 at one k-point, without spin. A cell counts as relaxed if no force is over 0.15 eV/Å. A learned potential proposes how the ions follow a strain or a field, and directions in which it slides are pinned. That can leave one cell's modulus a fifth too high. The moduli are Voigt's averages, an upper bound. Neighbours are counted within 1.32 times the cation's usual distance to its three nearest anions, and their means are over the cations. The mean bond length averages each kind of bond's median. The formation energy is from the elements' crystals and molecules, whose runs had their own cutoff and k-meshes, with no correction. The electrons' responses are plain r²SCAN's. ε∞ is from our DFT code, by perturbation theory on a 3×3×3 mesh, with the cells as VASP had relaxed them. The ions' part of κ is VASP's, with Born charges from a finite field at one k-point. The spectrum is VASP's, of independent electrons on a 3×3×3 mesh, with the empty bands raised by HSE06's shift. Tauc's line is fitted where α is 30,000 to 200,000 per cm, and no gap is given where it ends well below the cells' lowest transitions. The index is at 633 nm, from our DFT code's ε∞, with that spectrum's dispersion.", "check_against_measurements": {"summary": "Against measurements on dense films and bulk glasses of oxides and oxynitrides, this method's mean error, and its root-mean-square error in a change, were: density 1% low and 5% (45 cases); Young's modulus 18% low and 21% (29 cases); index 1% high and 3% (34 cases); dielectric constant κ 3% low and 37% (76 cases); Tauc gap 13% low and 23% (31 cases, and 1 with no value). Over amorphous materials of all sorts, they were 1% high and 2% for 50 bond lengths, and 1% high and 13% for 53 coordination numbers. No formation energy or thermal conductivity was compared. Those cases had ε∞ from VASP's finite field at one k-point, so the index and κ with our DFT code's ε∞ haven't been compared with measurements.", "properties": {"density": {"bar": "met", "least_change_taken_as_resolved": "12%"}, "Young's modulus": {"bar": "missed, with an error in a change of 21% (23% among films), against a bar of 11% and 64% for predicting no change", "least_change_taken_as_resolved": "26%"}, "refractive index": {"bar": "missed, with an error in a change of 4.1% among films, against a bar of 3.5% and 19% for predicting no change", "least_change_taken_as_resolved": "7%"}, "dielectric constant κ": {"bar": "missed, with an error in a change of 37% (45% among films), against a bar of 15% and 90% for predicting no change", "least_change_taken_as_resolved": "57%"}, "mean bond length": {"bar": "missed, with an error in a change of 2.7% among films, against a bar of 2% and 22% for predicting no change", "least_change_taken_as_resolved": "4%"}, "mean coordination number": {"bar": "missed, with an error in a change of 13% (15% among films), against a bar of 10% and 69% for predicting no change", "least_change_taken_as_resolved": "17%"}}}, "atoms_in_the_cell": {"Al": 6, "Ga": 8, "In": 26, "O": 60}, "density_g_per_cm3": 6.052, "youngs_modulus_gpa": 108.921, "mean_coordination": 5.15, "mean_bond_length_angstrom": 2.075, "formation_energy_ev_per_atom": -2.036, "static_dielectric_constant": 13.804, "refractive_index": 2.057, "bulk_modulus_gpa": 104.327, "shear_modulus_gpa": 41.071, "electronic_dielectric_constant": 4.035, "hse06_gap_between_levels_at_gamma_ev": 2.536, "failures": [], "structure_from_the_learned_potential": {"cubic_cell_side_angstrom": 10.901, "positions_angstrom": {"Al": [[5.583, 10.333, 6.985], [5.03, 1.351, 2.359], [1.484, 10.572, 10.161], [1.04, 4.755, 2.381], [8.739, 7.572, 10.747], [3.551, 1.752, 6.655]], "Ga": [[9.116, 4.925, 1.064], [9.235, 4.715, 7.453], [7.032, 1.167, 5.02], [3.628, 3.784, 8.904], [3.241, 6.689, 1.009], [8.38, 0.349, 7.745], [5.836, 8.421, 9.343], [9.902, 1.939, 1.976]], "In": [[10.317, 8.217, 7.897], [0.012, 2.575, 4.851], [7.483, 2.011, 0.159], [0.629, 5.065, 9.828], [2.58, 7.72, 8.955], [2.146, 10.021, 6.562], [1.288, 10.408, 2.796], [6.562, 5.534, 9.224], [4.64, 6.991, 6.221], [10.022, 10.338, 5.34], [2.443, 7.417, 3.853], [7.567, 7.662, 6.168], [9.758, 10.527, 10.74], [5.89, 4.047, 6.484], [5.206, 4.132, 1.214], [4.643, 9.741, 4.131], [8.035, 9.708, 2.723], [7.425, 3.821, 3.43], [0.339, 2.225, 8.142], [4.731, 1.003, 9.741], [1.0, 5.745, 6.183], [3.491, 4.181, 4.018], [4.322, 9.602, 1.056], [2.299, 2.28, 0.87], [9.855, 7.346, 3.201], [6.142, 6.835, 2.907]], "O": [[6.487, 2.511, 2.047], [0.389, 9.011, 6.293], [8.67, 9.482, 7.022], [5.909, 9.074, 5.832], [1.397, 3.765, 3.81], [10.336, 9.39, 3.391], [2.502, 9.474, 4.439], [9.189, 6.567, 7.059], [6.616, 3.913, 10.552], [5.005, 6.204, 1.039], [9.49, 8.748, 9.696], [0.857, 6.586, 8.119], [5.414, 4.767, 3.335], [3.646, 0.065, 2.463], [0.725, 9.87, 0.683], [7.716, 5.434, 2.165], [6.329, 5.928, 5.613], [4.528, 7.577, 4.114], [4.148, 3.064, 5.671], [8.851, 8.248, 1.435], [9.791, 1.194, 6.877], [0.556, 6.771, 4.44], [7.499, 4.311, 7.808], [6.128, 7.329, 7.897], [5.619, 0.612, 0.661], [6.79, 0.721, 6.814], [7.945, 7.764, 4.042], [3.366, 8.287, 7.155], [10.569, 4.12, 6.217], [8.233, 0.673, 9.554], [5.996, 9.05, 2.363], [2.558, 5.673, 2.475], [7.204, 2.967, 5.259], [3.829, 2.736, 2.321], [1.86, 3.797, 8.551], [3.913, 3.12, 10.607], [9.375, 2.847, 3.472], [8.307, 0.086, 4.342], [0.314, 0.938, 9.785], [9.194, 3.124, 0.735], [7.05, 7.356, 10.293], [1.532, 9.508, 8.783], [4.098, 0.104, 6.315], [1.095, 3.995, 0.775], [4.235, 8.394, 10.26], [2.846, 8.277, 1.857], [10.097, 3.868, 8.849], [5.641, 0.716, 3.919], [2.969, 0.433, 10.658], [5.632, 10.178, 8.739], [4.734, 5.024, 8.15], [2.964, 5.784, 5.459], [4.438, 2.207, 8.128], [9.52, 6.0, 10.524], [0.741, 1.41, 1.93], [10.418, 5.581, 2.231], [2.313, 6.27, 10.39], [0.637, 0.671, 4.582], [8.738, 0.52, 1.434], [1.89, 1.312, 6.994]]}}, "structure_relaxed_by_dft": {"cubic_cell_side_angstrom": 10.858, "positions_angstrom": {"Al": [[5.568, 10.29, 6.948], [5.021, 1.361, 2.361], [1.485, 10.494, 10.107], [1.029, 4.726, 2.363], [8.69, 7.567, 10.691], [3.543, 1.75, 6.622]], "Ga": [[9.061, 4.912, 1.029], [9.177, 4.673, 7.447], [7.03, 1.176, 5.004], [3.592, 3.803, 8.863], [3.229, 6.677, 0.989], [8.352, 0.329, 7.732], [5.793, 8.398, 9.302], [9.86, 1.948, 1.987]], "In": [[10.29, 8.174, 7.871], [0.015, 2.525, 4.851], [7.449, 1.998, 0.184], [0.609, 5.031, 9.798], [2.57, 7.65, 8.886], [2.127, 9.986, 6.52], [1.305, 10.343, 2.792], [6.525, 5.531, 9.218], [4.625, 6.937, 6.199], [9.994, 10.26, 5.318], [2.422, 7.372, 3.843], [7.55, 7.622, 6.133], [9.722, 10.469, 10.743], [5.854, 4.013, 6.489], [5.163, 4.118, 1.21], [4.624, 9.694, 4.116], [7.964, 9.697, 2.719], [7.393, 3.856, 3.447], [0.328, 2.206, 8.128], [4.728, 1.042, 9.682], [0.957, 5.701, 6.15], [3.467, 4.171, 3.994], [4.277, 9.6, 1.025], [2.283, 2.224, 0.868], [9.81, 7.324, 3.151], [6.107, 6.829, 2.871]], "O": [[6.471, 2.52, 2.072], [0.403, 8.914, 6.244], [8.64, 9.425, 6.984], [5.913, 9.042, 5.793], [1.371, 3.753, 3.806], [10.319, 9.346, 3.372], [2.503, 9.414, 4.429], [9.164, 6.517, 7.016], [6.59, 3.907, 10.53], [4.997, 6.188, 1.002], [9.443, 8.732, 9.639], [0.849, 6.535, 8.091], [5.384, 4.768, 3.31], [3.619, 0.094, 2.458], [0.74, 9.804, 0.686], [7.709, 5.469, 2.176], [6.33, 5.878, 5.584], [4.513, 7.53, 4.101], [4.128, 3.053, 5.625], [8.819, 8.281, 1.403], [9.764, 1.173, 6.854], [0.528, 6.695, 4.39], [7.439, 4.275, 7.821], [6.125, 7.306, 7.859], [5.601, 0.641, 0.654], [6.768, 0.728, 6.798], [7.912, 7.763, 4.009], [3.388, 8.284, 7.127], [10.512, 4.063, 6.213], [8.191, 0.654, 9.542], [5.948, 9.02, 2.323], [2.553, 5.64, 2.453], [7.187, 2.974, 5.261], [3.805, 2.728, 2.311], [1.829, 3.787, 8.49], [3.886, 3.087, 10.55], [9.347, 2.888, 3.475], [8.323, 0.124, 4.309], [0.333, 0.934, 9.781], [9.163, 3.112, 0.718], [7.0, 7.356, 10.276], [1.49, 9.43, 8.73], [4.094, 0.11, 6.269], [1.092, 3.942, 0.767], [4.179, 8.349, 10.212], [2.822, 8.261, 1.855], [10.029, 3.823, 8.851], [5.653, 0.689, 3.891], [2.987, 0.381, 10.593], [5.593, 10.156, 8.705], [4.685, 5.072, 8.127], [2.935, 5.757, 5.456], [4.462, 2.255, 8.063], [9.444, 5.989, 10.432], [0.734, 1.384, 1.957], [10.404, 5.603, 2.139], [2.313, 6.206, 10.333], [0.696, 0.634, 4.613], [8.69, 0.53, 1.451], [1.904, 1.288, 7.028]]}}, "run_times": ["r²SCAN response to a field in our DFT code, 3 runs (100 atoms): 26 to 27 s each on one H100."]}